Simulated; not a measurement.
{"formula": "Sc0.25Ta0.75CoGe", "space_group": "Pnma", "property": "random alloy", "of": {"alloy": "Sc1-xTaxCoGe", "x": 0.75}, "method": {"name": "r²SCAN on a special quasirandom cell of 48 atoms, at 0 K and without the entropy of mixing", "program": "The DFT code, and icet 4.0 for the arrangement", "known_error": "We have no test on such alloys, and in our tests on eight alloys of two metals, the mixing energy missed the measured or fitted one by 17 meV per atom on average, and by 48 in Cu–Au."}, "notes": ["The cell's spins were started in the antiferromagnetic order that was found for ScCoGe. No other start was tried, so a lower state may exist, and a real alloy's spins may be disordered. The mixing energy is taken from each end member's own lowest state, which for TaCoGe has no moments.", "In our tests on metals, r²SCAN made strong magnets' moments 14% too large on average, and gave moments to many that have no magnetic order, which can also shift a mixing energy.", "The cell holds only 4 Sc atoms, so it is a rough stand-in for a random alloy.", "r²SCAN puts the magnetic metals Cr, Fe and Co too low in energy beside many of their compounds, so one that has been made can seem unstable, most of all where that element is among its competing phases. In our tests, the formation energies of CoSb, Co₂P, Zr₂Co, HfCo₂, FeGe, FeSi and Cr₃Si lay about 0.1 to 0.2 eV per atom above measured ones, but those of Pt's alloys with Cr or Fe (CrPt₃, FePt, FePt₃ and Fe₃Pt) lay about as far below."], "structure": {"cell": {"a": 6.317, "b": 3.802, "c": 7.069}, "sites": [[{"Sc": 0.25, "Ta": 0.75}, "4c", -0.015, 0.25, 0.1929], ["Co", "4c", 0.3592, 0.25, 0.935], ["Ge", "4c", 0.2316, 0.25, 0.6128]], "relaxed_in": "r²SCAN", "starting_structure": "one between the relaxed ScCoGe and TaCoGe, both begun in the structure of ScCoGe, which is a calculated one from the Materials Project"}, "values": {"mixing_energy_meV_per_atom": 15.3, "interaction_parameter_eV_per_shared_site": 0.245, "formation_energy_eV_per_atom": -0.428, "net_spin_moment_μB_per_atom": null, "mean_sizes_of_spin_moments_in_atomic_spheres_μB": {"Co": 0.66}, "density_g_per_cm3": 10.9, "volume_Å3_per_atom": 14.15, "volume_above_vegards_law_percent": -0.2}, "ground_state": {"method": "r²SCAN", "program": "dft", "energy_above_hull_meV_per_atom": 99}, "notes_on_the_results": {"notes": ["Among measured and predicted phases the hull is of TaCoGe (F-43m) and ScCoGe (Pnma), and lies 84 meV per atom below the end members in this structure, from which the mixing energy is taken.", "The mixing energy takes the end members on the cell's own k-points, and would be 15.3 meV per atom with them on their usual meshes. In our tests on small cells of metals, the k-points left errors of up to 4 meV per atom in the mixing energy.", "Of its spins, 6 of the 16 on Co ended reversed.", "The structure is the supercell's average, in ScCoGe's symmetry, and the atoms lie up to 0.09 Å from its sites. A learned potential took the relaxation's first steps, and DFT finished it.", "The formation energy is relative to bcc Ta, hcp Sc (ferromagnetic in r²SCAN, unlike the real metal; the moments lower that metal by about 40 meV per Sc atom), ferromagnetic fcc Co (lower in r²SCAN than its usual form) and diamond Ge.", "The cell's net moment of 0.01 μB per atom doesn't count as a value, since it may depend on this one arrangement, and on how its spins were started."]}, "run_times": {"this_property": ["r²SCAN single point, 4 runs (12 atoms): from 13 s (240 k-points, light settings) to 2.2 min (504 k-points, spin-polarised) on 4 vCPUs, summing to 3.0 min.", "r²SCAN single point, 17 runs (spin-polarised): from 8 s (12 atoms, 252 k-points, light settings) to 47 s (24 atoms, 5×5×5 k-mesh, light settings) on 16 vCPUs, summing to 6.9 min.", "r²SCAN relaxation (12 atoms, 224 k-points, spin-polarised, 6 steps): 55 s on 4 vCPUs (Intel Xeon 6975P-C).", "r²SCAN relaxation (12 atoms, 224 k-points, spin-polarised, 6 steps): 6 s on one H100 GPU.", "r²SCAN relaxation, 3 runs (spin-polarised, 6 steps): from 25 s (12 atoms, 224 k-points) to 46 s (24 atoms, 120 k-points) on 16 vCPUs (AMD EPYC), summing to 99 s.", "r²SCAN single point, 3 runs (spin-polarised, light settings): from 39 s (24 atoms, 126 k-points) to 2.2 min (12 atoms, 240 k-points) on 16 vCPUs (AMD EPYC), summing to 3.7 min.", "r²SCAN single point with band energies, 2 runs (24 atoms, 240 k-points, spin-polarised): 84 s (bands at 66 k-points) and 2.3 min (bands at 198 k-points) on 16 vCPUs (AMD EPYC).", "The learned potential PET-OMat, first guess at the structure, which DFT may not use (12 atoms): 7 s on 4 vCPUs (Intel Xeon).", "r²SCAN single point, 5 runs (12 atoms): from 20 s (280 k-points, light settings) to 49 s (540 k-points) on 4 vCPUs (Intel Xeon), summing to 2.3 min.", "r²SCAN single point, 11 runs: from 4 s (12 atoms, 280 k-points, spin-polarised, light settings) to 5.0 min (48 atoms, 150 k-points, spin-polarised) on 16 vCPUs, summing to 11 min.", "r²SCAN relaxation, 4 runs: from 7 s (12 atoms, 224 k-points, 6 steps) to 12 min (48 atoms, 4×4×4 k-mesh, spin-polarised, 7 steps) on 16 vCPUs, summing to 13 min.", "r²SCAN relaxation (12 atoms, 90 k-points, 2 steps): 17 s on 4 vCPUs (Intel Xeon).", "r²SCAN single point with band energies, 2 runs (12 atoms, 280 k-points): 14 s (bands at 741 k-points) and 15 s (bands at 246 k-points) on 16 vCPUs.", "r²SCAN single point with band energies, 2 runs (12 atoms, 280 k-points): 40 s (bands at 10 k-points) and 42 s (bands at 21 k-points) on 4 vCPUs (Intel Xeon).", "The learned potential PET-OMat, relaxations of the shaken end members, with the choice of their supercell (48 atoms): 28 s on 4 vCPUs (Intel Xeon).", "icet and the learned potential PET-OMat, search for a special quasirandom structure, and its relaxation to start DFT from (48 atoms): 30 s on 4 vCPUs (Intel Xeon).", "Together these used 11 vCPU-hours and 6 s of an H100.", "Its runs, timed or not, include those on its pure end members."]}}